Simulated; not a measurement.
{"formula": "La3NTe3", "space_group": "C2/m", "property": "band gap under pressure", "method": {"name": "r²SCAN+rVV10, from cells of slightly less and more volume with the shape and atoms relaxed, at 0 K", "program": "dft", "known_error": "In our tests of r²SCAN on nine mostly stiff crystals without moments, the gap's dE/d ln V was on average 1.0 eV from the measured one and its dE/dP 7 meV per GPa, though a soft crystal's error per GPa can be many times that."}, "notes": ["The slopes leave out spin–orbit coupling, which can change them.", "The remaining notes are on the crystal's structure and ground state.", "The gap in r²SCAN+rVV10 is typically 20 to 30% too narrow, by our tests."], "caution": "Some of these results are doubtful; see the notes after them.", "values": {"gap_slope_with_pressure_meV_per_GPa": -67.1, "gap_slope_with_log_volume_eV": 3.3, "least_direct_gap_slope_with_log_volume_eV": 2.13, "hydrostatic_bulk_modulus_GPa": 49.2}, "structure": {"cell": {"a": 8.797, "b": 13.007, "c": 7.905, "beta": 102.78}, "sites": [["La", "4i", 0.1031, 0, 0.3371], ["La", "8j", 0.2049, 0.3555, 0.2197], ["N", "4i", 0.1691, 0, 0.6508], ["Te", "4g", 0, 0.1633, 0], ["Te", "4h", 0, 0.2525, 0.5], ["Te", "4i", 0.3895, 0, 0.1541]], "relaxed_in": "r²SCAN+rVV10", "starting_structure": "a calculated one from the Alexandria database"}, "ground_state": {"method": "r²SCAN+rVV10", "program": "dft", "energy_above_hull_meV_per_atom": 32, "band_gap_eV": 1.4, "band_gap_with_spin_orbit_eV": 1.36, "magnetic_order": "none"}, "notes_on_the_results": {"notes": ["With 2% less and more volume (steps of 0.02 in ln V), and the shape and atoms relaxed, the pressure changes by +1.01 and −0.95 GPa, which is a bulk modulus of 49.2 GPa. Each 1% of volume changes a by 0.31%, b by 0.57% and c by 0.10%, and the angles too.", "The r²SCAN+rVV10 gap changes by −68 meV when squeezed and by +64 meV when stretched, so dE/d ln V is 3.30 eV and dE/dP is −67.1 meV per GPa.", "The least direct gap changes by −46 meV when squeezed and by +39 meV when stretched, so its dE/d ln V is 2.13 eV and its dE/dP is −43.3 meV per GPa.", "In this method a strain lowers the structure's energy, so it is mechanically unstable, and these results are for it with its symmetry kept."]}, "run_times": {"this_property": ["r²SCAN+rVV10 relaxation in a fixed cell, 9 runs (14 atoms, 84 k-points): from 22 s (3 steps) to 72 s (6 steps) on 16 vCPUs (AMD EPYC), summing to 5.3 min.", "r²SCAN+rVV10 single point with band energies, 3 runs (14 atoms, 3×3×3 k-mesh): from 12 s (bands at 36 k-points) to 16 s (bands at 52 k-points) on 16 vCPUs (AMD EPYC), summing to 42 s.", "Together these used 97 vCPU-minutes."]}}